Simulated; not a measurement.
{"formula": "RbHo2Cu3S5", "space_group": "Cmcm", "property": "electric field gradients and quadrupole couplings", "method": {"name": "r²SCAN", "program": "our DFT code", "known_error": "In our tests on 74 crystals, 83 quadrupole couplings of various elements lay typically 10% from the measured ones, and within 25% four times in five, though small ones can be far off."}, "notes": ["The gradients are for atoms at rest. Vzz is the tensor's principal value of largest size. A coupling is the size of eQVzz/h, for the isotope's tabulated quadrupole moment Q (Stone, IAEA, INDC(NDS)-0833, 2021). A site's number counts its element's sites in the structure's order.", "Any hyperfine field from the 4f moments of Ho is left out.", "The remaining notes are on the crystal's structure and ground state.", "Ho is calculated as trivalent, with its 4f electrons held in the core, so their moment and levels are left out. Its PAW file is pslibrary's, regenerated with an added f projector that was set by agreement with VASP.", "r²SCAN puts Cu's and Ag's filled d levels too high, so such a compound's gap is typically 0.6 to 1.1 eV too narrow, and can close."], "caution": "Some of these results are doubtful; see the notes after them.", "values": {"sites": {"Rb": {"Vzz_1e21_V_per_m2": 4.3, "asymmetry": 0.55, "isotope": "87Rb", "quadrupole_coupling_size_MHz": 13.9, "highest_NQR_line_MHz": 7.27}, "Ho": {"Vzz_1e21_V_per_m2": null}, "Cu1": {"Vzz_1e21_V_per_m2": -6.54, "asymmetry": 0.44, "Vzz_axis": "along a", "isotope": "63Cu", "quadrupole_coupling_size_MHz": 34.8, "highest_NQR_line_MHz": 17.9}, "Cu2": {"Vzz_1e21_V_per_m2": 1.58, "asymmetry": 0.83, "Vzz_axis": "at 66° to its shortest bond (to S)", "isotope": "63Cu", "quadrupole_coupling_size_MHz": 8.4, "highest_NQR_line_MHz": 4.66}, "S1": {"Vzz_1e21_V_per_m2": 4.81, "asymmetry": 0.89, "isotope": "33S", "quadrupole_coupling_size_MHz": 8.08, "highest_NQR_line_MHz": 4.54}, "S2": {"Vzz_1e21_V_per_m2": -5.57, "asymmetry": 0.93, "isotope": "33S", "quadrupole_coupling_size_MHz": 9.35, "highest_NQR_line_MHz": 5.31}, "S3": {"Vzz_1e21_V_per_m2": 8.85, "asymmetry": 0.48, "isotope": "33S", "quadrupole_coupling_size_MHz": 14.8, "highest_NQR_line_MHz": 7.71}}}, "structure": {"cell": {"a": 3.922, "b": 13.843, "c": 16.447}, "sites": [["Rb", "4c", 0, 0.0653, 0.25], ["Ho", "8f", 0, 0.1928, 0.5932], ["Cu", "4c", 0, 0.3459, 0.25], ["Cu", "8f", 0, 0.4174, 0.5368], ["S", "4c", 0, 0.7624, 0.25], ["S", "8f", 0, 0.167, 0.0688], ["S", "8f", 0, 0.4382, 0.1136]], "relaxed_in": "r²SCAN", "starting_structure": "a measured one from the Crystallography Open Database"}, "ground_state": {"method": "r²SCAN", "program": "our DFT code", "energy_above_hull_meV_per_atom": 0, "magnetic_order_without_4f_moments": "none"}, "notes_on_the_results": {"notes": ["In 10²¹ V/m², Vzz comes out as −7.06 (asymmetry 0.41) at Ho. That isn't given as a value, since the 4f electrons are frozen as a round shell, which leaves out their own gradient.", "By Löwdin's projections, Cu1's d orbitals hold 9.81 electrons, and dxy + dx²−y² − (dxz + dyz)/2 − dz² is +0.01, with z along the axis of Vzz; Cu2's d orbitals hold 9.80 electrons, and dxy + dx²−y² − (dxz + dyz)/2 − dz² is −0.01, with z along the axis of Vzz. These counts move charge from anions to cations, so they compare only between sites with like neighbours, and to about 0.03 electron. A positive imbalance makes Vzz more positive, but uneven p orbitals, which aren't counted, often outweigh it.", "Where the asymmetry is near 1, Vzz's sign and axis say little."]}, "run_times": {"this_property": ["Our DFT code, r²SCAN single point with electric field gradients (22 atoms, 96 k-points): 14 s on 16 vCPUs (AMD EPYC).", "Our DFT code, r²SCAN single point (22 atoms, 96 k-points): 33 s on 16 vCPUs (AMD EPYC).", "Together these used 13 vCPU-minutes."]}}